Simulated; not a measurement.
{"step": "WO(CH3)Cl3* + H* → WOCl3* + CH4*", "face": "W(110)", "about": "Part of a network of reactions for the thermal atomic layer deposition of W on itself. The slab was cut from the crystal at rev-vdW-DF2's lattice (a = 3.172 Å), and is 6.7 Å thick, with its lowest 50% of atoms held. In rev-vdW-DF2's tests of this slab with Cl, CO and an adatom, a finer k-mesh than the energies' moved an energy of adsorption by up to 0.04 eV (2.1%), a wider cell (where the site was the same) by 0.010 eV (0.5%), and more held layers by 0.02 eV (0.8%), where the percentages are of those energies' mean size.", "method": "Plane-wave PAW DFT in our DFT code. rev-vdW-DF2 made the structures and vibrations, from starts that learned potentials proposed, and r²SCAN+rVV10, optB88-vdW and RPBE are single points on those structures. optB88-vdW is close kin to rev-vdW-DF2, so their agreement shows little, and RPBE has no dispersion, so it binds large fragments too weakly. A star marks what is adsorbed. Each fragment is alone in its cell on a clean face, where a film that grows is crowded and rough. Energies are electronic, with no zero-point energy unless they say so. The slab is W64, with its lowest 32 atoms held, in a cell of 1.14 nm² by 27.5 Å, with a dipole correction. Its k-mesh is 3×3 for structures and 3×3 for energies, which are extrapolated from a Gaussian smearing of 0.2 eV. Each energy had a search for lower electronic states. rev-vdW-DF2's also tested for a magnet, and the other methods have spin only where it found one. Wavenumbers are with the slab held still, so by the reduced mass the stretch of a bond to one of its atoms is too low, by up to about half where that atom is much the lighter. Reactants and products are each at their lowest found, and apart, from runs that aren't among those timed here. Atoms count as bonded within 1.22 times the sum of their covalent radii plus 0.1 Å, and hollows of different stacking aren't told apart.", "search": "The learned potential PET-MAD began 36 scans and 80 guesses with the bonds half made, and refined the lowest, which it also tried at 24 other places. Another learned potential climbed from 32 copies of the lowest tops. A second search began from a low pose of WO(CH3)Cl3* that DFT had relaxed. DFT tried 3 of the lowest paths, and a lower one may exist. Moves between sites and conformers are taken to be faster than the step. One calculator jumped between all these structures, which is the likely cause of any warning on its trajectory's energy.", "known_errors": ["Against 15 barriers of small molecules on Ru, Rh, Ir and NiAl, derived from measurements (three are those of functionals that match molecular beams, one of them RPBE), the mean absolute error was 0.41 eV (46% of the mean size) in rev-vdW-DF2, 0.50 (55%) in r²SCAN+rVV10, 0.35 (39%) in optB88-vdW and 0.16 (18%) in RPBE. On average rev-vdW-DF2 put the 7 from the gas 0.56 eV (77%) too low, the 5 splittings on the surface 0.29 eV (31%) too low and the 3 recombinations 0.28 eV (22%) too high. In rev-vdW-DF2, 29 differences between them of over 0.2 eV (0.87 on average) were 58% off, and 86% had the right sign. So rev-vdW-DF2 missed our pass mark (0.2 eV and 25%, with differences under 50% off and 85% right in sign). RPBE met it. Trends between faces are barely tested. No measured case had a halogen, a precursor or a large ligand, or was on Mo or a silicide.", "In all 26 whole reactions that were checked against tabulated enthalpies (of metal halides, carbonyls and RuO₄), all four methods put the way from the gaseous precursor to the film too far uphill, by a mean 1.6 to 1.9 eV a molecule (47% to 57% of the mean size). Their spread doesn't show this error, and how it's shared among the steps is unknown.", "A random 162 steps were searched again on PET-MAD alone, about three times as hard and from another seed. In rev-vdW-DF2 its top was over 0.1 eV lower (about 14% of a typical barrier) in 24, and that much higher in 11. Only 10 of the lower ones were converged saddles that lead to the products, and those were at most 0.5 eV lower.", "As a test of the program alone, VASP made r²SCAN+rVV10 single points on the same structures for 1099 steps of smaller fragments without spin. Its barriers differed from our DFT code's by a mean 0.004 eV (0.6% of their mean size), and by at most 0.03."], "outcome": "The top is a saddle that was converged on DFT's forces, with a negative curvature along its mode. DFT relaxations from its two sides gave the structures before and after it. Those could stop at 0.05 eV/Å, so either may be a shelf and no true minimum.", "top_above_the_reactants_eV": {"r²SCAN+rVV10": 1.41, "optB88-vdW": 1.18, "RPBE": 1.26}, "reaction_energy_eV": {"rev-vdW-DF2": -0.25, "r²SCAN+rVV10": -0.02, "optB88-vdW": -0.4, "RPBE": -0.89, "range": "0.87 eV, 223% of their mean size (0.38 eV without RPBE)", "signs": "too near zero to tell"}, "rates": {"about": "By transition-state theory, at kT/h over the highest in free energy of the top and the two sides, with no tunnelling, diffusion or count of equivalent paths. Where two fragments meet, a constant is per site, and is to be multiplied by both coverages. The adsorbate's atoms vibrate harmonically on a rigid slab, with imaginary modes and those under 50 cm⁻¹ raised to that, which understates the entropy of what is loosely bound.", "°C": [200, 300, 400], "forward": {"rev-vdW-DF2_zero_point_change_to_the_top_eV": 0.02, "rev-vdW-DF2_prefactor_over_the_top_at_300_°C_per_s": "1.9e+13", "log10_rate_constant_per_s": {"rev-vdW-DF2": [0.0, 2.4, 4.1], "r²SCAN+rVV10": [-2.0, 0.7, 2.6], "optB88-vdW": [0.4, 2.7, 4.3], "RPBE": [-0.5, 2.0, 3.7], "range": [2.4, 2.0, 1.7], "range_without_RPBE": [2.4, 2.0, 1.7]}}, "backward": {"rev-vdW-DF2_zero_point_change_to_the_top_eV": -0.08, "rev-vdW-DF2_prefactor_over_the_top_at_300_°C_per_s": "3.4e+09", "log10_rate_constant_per_s": {"rev-vdW-DF2": [-5.1, -2.6, -0.8], "r²SCAN+rVV10": [-4.8, -2.3, -0.6], "optB88-vdW": [-6.3, -3.6, -1.7], "RPBE": [-12.5, -8.7, -6.0], "range": [7.7, 6.4, 5.4], "range_without_RPBE": [1.5, 1.3, 1.1]}}}, "in_rev-vdW-DF2": {"apart": {"WO(CH3)Cl3*": "W to 4 W; C to 1 W; H to 1 W; Cl to 1 W (×2); O to 3 W", "H*": "H to 3 W", "WOCl3*": "W to 4 W; Cl to 1 W (×2); O to 1 W", "CH4*": "no bond to the slab"}, "along_the_path": {"before": {"eV_against_the_top_on_the_structures_mesh": -0.46, "parting_W1–C2_Å": 2.19, "forming_C2–H10_Å": 2.32, "bonded": "W to 4 W; Cl to 1 W (×3); O to 3 W"}, "top": {"eV_against_the_top_on_the_structures_mesh": 0.0, "parting_W1–C2_Å": 2.32, "forming_C2–H10_Å": 1.57, "bonded": "W to 4 W; Cl to 1 W (×3); O to 3 W"}, "after": {"eV_against_the_top_on_the_structures_mesh": -1.0, "parting_W1–C2_Å": 3.03, "forming_C2–H10_Å": 1.11, "bonded": "W to 4 W; Cl to 1 W (×3); O to 3 W"}}, "at_the_top": {"bonds_to_the_slab_Å": {"W1–W(s)": [2.69, 2.86, 2.88, 3.18], "Cl6–W(s)": [2.48], "Cl7–W(s)": [2.45], "Cl8–W(s)": [2.55], "O9–W(s)": [2.06, 2.07, 2.29]}, "own_bonds_Å": {"W1–C2": 2.32, "W1–Cl6": 2.47, "W1–Cl7": 2.48, "W1–Cl8": 2.47, "W1–O9": 2.12, "W1–H10": 1.73}, "bader_charge_e": -1.77, "bader_charges_e": {"W1": 1.23, "C2": -0.22, "Cl6": -0.54, "Cl7": -0.55, "Cl8": -0.54, "O9": -1.14}, "work_function_eV": {"clean": 5.02, "with_it": 4.77}, "d_band_centre_of_the_bonded_atoms_when_clean_eV": 0.0, "largest_move_of_a_slab_atom_Å": 0.15, "wavenumbers_cm-1": "894i 57 72 82 115 132 136 148 154 171 181 201 225 247 258 271 321 419 470 526 587 826 928 1188 1390 1407 1889 2895 3015 3062"}}, "run_times": ["a search for a fragment's poses with the learned potential PET-MAD (73 atoms): 746 s on 16 vCPUs (Intel Xeon).", "a search for a step's saddles with the learned potential PET-MAD, 2 runs (74 atoms): 3,071 to 4,649 s each on 16 vCPUs (Intel Xeon).", "rev-vdW-DF2 search for a saddle and its ends in our DFT code, with the learned potential PET-MAD choosing the steps, 3 runs (74 atoms): 1,924 to 11,303 s each on 16 vCPUs (AMD EPYC, Intel Xeon).", "rev-vdW-DF2 relaxation of a slab in our DFT code (64 atoms): 78 s on 16 vCPUs (Intel Xeon).", "rev-vdW-DF2 single point on a slab in our DFT code, with a search for lower electronic states, 3 runs (64 to 74 atoms): 57 to 465 s each on 16 vCPUs (AMD EPYC, Intel Xeon).", "r²SCAN+rVV10 single point on a slab in our DFT code, with a search for lower electronic states, 2 runs (64 to 74 atoms): 232 to 451 s each on 16 vCPUs (Intel Xeon).", "optB88-vdW single point on a slab in our DFT code, with a search for lower electronic states, 2 runs (64 to 74 atoms): 48 to 86 s each on 16 vCPUs (AMD EPYC).", "RPBE single point on a slab in our DFT code, with a search for lower electronic states, 2 runs (64 to 74 atoms): 45 to 58 s each on 16 vCPUs (AMD EPYC, Intel Xeon).", "searches for saddles and their ends with a learned potential, and not DFT (74 atoms): 25 s on one shared H100.", "rev-vdW-DF2 force constants of an adsorbate by finite differences in our DFT code, 2 runs (74 atoms): 787 to 1,935 s each on 16 vCPUs (AMD EPYC, Intel Xeon)."]}